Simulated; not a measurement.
{"formula": "Bi4Te3", "space_group": "R-3m", "property": "surface energy and work function", "of": {"face": "(1 0 -1 4)", "terminations": ["Te, with Bi at 0.63 Å beneath it as cut", "Bi, with Bi at 0.64 Å beneath it as cut"]}, "method": {"name": "r²SCAN+rVV10 on a slab", "program": "dft", "known_error": "In our r²SCAN tests, work functions were 0.2 eV too low on average and up to 0.7 (37 faces of 16 crystals), and five elements' mean surface energies within 21% of measurement; compounds' are untested."}, "notes": ["The surface stress is rough: in our test on one face of a metal, it went from 0.8 to 1.9 N/m with the mesh and the thickness.", "Layers, chains or molecules can stay where the learned potential left them, with forces under the limit, so the outer atoms' moves are unsure.", "The cut breaks 6.0 Bi–Te (3.08 to 3.25 Å) and 1.5 Bi–Bi (3.05 Å) bonds per nm², besides 4.5 Bi–Te (3.62 Å) contacts, for the two new faces together.", "The slab's two sides differ, so its energy and stress are their means, and any pair of numbers is in the order of the terminations.", "The slab is bare and stoichiometric. A learned potential (PET-OMat) chose its cut and starting positions, from which r²SCAN+rVV10 relaxed it, with its middle held. A reconstruction may have been missed, and no other thickness was tried.", "The values leave out spin–orbit coupling."], "caution": "The crystal's structure or ground state is in some doubt; see the notes after the results.", "structure": {"cell": {"a": 4.449, "c": 42.438}, "sites": [["Bi", "6c", 0, 0, 0.1472], ["Bi", "6c", 0, 0, 0.2863], ["Te", "3a", 0, 0, 0], ["Te", "6c", 0, 0, 0.4205]], "relaxed_in": "r²SCAN+rVV10", "starting_structure": "a measured one from the Crystallography Open Database", "slab": {"atoms": 28, "thickness_A": 14.5, "surface_cell": {"a": 4.45, "b": 15.05, "gamma": 90.0}}}, "values": {"mean_surface_energy_J_per_m2": 0.51, "work_function_eV": [4.49, 4.2], "mean_tensile_surface_stress_averaged_over_directions_N_per_m": 0.3, "outer_atoms_move_out_from_slab_middle_A": [{"Te": -0.06}, {"Bi": -0.42}]}, "ground_state": {"method": "r²SCAN+rVV10", "program": "dft", "energy_above_hull_meV_per_atom": 0, "magnetic_order": "none"}, "notes_on_the_results": {"notes": ["Another cut of this face gives 0.5 J/m².", "The remaining notes are on the crystal's structure and ground state.", "The ground state's bands, in r²SCAN+rVV10, touch or overlap only slightly, and that functional can close a real gap."]}, "run_times": {"this_property": ["The learned potential PET-OMat, first guess at the structure, which DFT may not use (7 atoms): 10 s on 4 vCPUs (AMD EPYC).", "The learned potential PET-OMat, screening and relaxations of candidate slabs, 3 runs (at most 128 atoms): from 42 s (1 face) to 3.6 min (15 faces) on 16 vCPUs (AMD EPYC), summing to 5.1 min.", "r²SCAN+rVV10 relaxation in a fixed cell, 4 runs (cell with vacuum): from 42 s (7 atoms, 81 k-points, 5 steps) to 17 min (56 atoms, 15 k-points, 5 steps) on 16 vCPUs (AMD EPYC), summing to 28 min.", "r²SCAN+rVV10 single point (7 atoms, 169 k-points, cell with vacuum): 45 s on 4 vCPUs (Intel Xeon).", "r²SCAN+rVV10 single point, 7 runs: from 16 s (7 atoms, 845 k-points) to 21 min (56 atoms, 28 k-points, cell with vacuum) on 16 vCPUs (AMD EPYC), summing to 29 min.", "r²SCAN+rVV10 single point with band energies (7 atoms, 169 k-points, bands at 16 k-points, cell with vacuum): 68 s on 4 vCPUs (AMD EPYC).", "Together these used 17 vCPU-hours.", "These runs were for 4 cuts of its faces together."]}}